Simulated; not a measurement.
{"formula": "Ni2MnGa", "space_group": "Fm-3m", "property": "relaxed structure and ground state", "method": {"name": "r²SCAN0", "program": "dft", "in_general": "The crystal is relaxed with density functional theory in a plane-wave PAW code, using r²SCAN0, a hybrid of r²SCAN with a quarter of exact exchange, with spin. DFT starts from a learned potential's guess (PET-MAD or PET-OMat) where that lies near the starting structure, and from the starting structure too where the guess goes far. A few collinear magnetic orders are tried wherever a moment survives, and the relaxation keeps the starting symmetry unless such an order lowers it. All this is at 0 K, for perfectly ordered crystals, without zero-point energy, spin–orbit coupling, a Hubbard U or long-range dispersion forces. Here r²SCAN relaxes each crystal first and searches its magnetic orders. r²SCAN0 then relaxes it again on a coarser k-mesh, and its energy is corrected to the usual mesh by the change that r²SCAN shows between the two. In HSE06, where we tested it, that leaves an error of about 2 meV per atom in an insulator, and up to 20 in a metal. Where both functionals give a crystal no moments and a gap of over 0.15 eV, and r²SCAN shows that the coarser mesh displaces its structure, that is corrected in the same way.", "caveats": ["Elemental Ni's magnetic order and energy are in doubt, since its d orbitals have several states. In our tests in HSE06, a ferromagnet of lower symmetry lay 0.05 eV per atom below the cubic one that was compared.", "In a magnetic alloy or element, r²SCAN0 has several states of the d orbitals, and one of lower symmetry may lie below this one. In our tests in HSE06 one did in four of eight such metals, by 0.04 to 0.21 eV per atom. Opposed spins can themselves lower the symmetry and reach such a state, so the difference between the two orders may be off by as much."]}, "notes": ["In a magnetic alloy or element, r²SCAN0 has several states of the d orbitals, and one of lower symmetry may lie below this one. In our tests in HSE06 one did in four of eight such metals, by 0.04 to 0.21 eV per atom. Opposed spins can themselves lower the symmetry and reach such a state, so the difference between the two orders may be off by as much.", "r²SCAN0 began from r²SCAN's result, and ran on a coarser k-mesh. Its energy is corrected to the usual mesh by the change that r²SCAN shows between the two, which in a metal leaves it uncertain by 5 to 20 meV per atom.", "Elemental Ni's magnetic order and energy are in doubt, since its d orbitals have several states. In our tests in HSE06, a ferromagnet of lower symmetry lay 0.05 eV per atom below the cubic one that was compared."], "values": {"volume_Å3_per_atom": 12.42, "density_g_per_cm3": 8.09, "formation_energy_eV_per_atom": -0.486, "band_gap_eV": 0.0, "magnetic_order": "ferromagnetic", "net_spin_moment_μB_per_formula_unit": 6.0, "largest_atomic_spin_moment_μB": 4.08}, "structure": {"cell": {"a": 5.835}, "sites": [["Ni", "8c", 0.25, 0.25, 0.25], ["Mn", "4a", 0, 0, 0], ["Ga", "4b", 0.5, 0.5, 0.5]], "relaxed_in": "r²SCAN0", "starting_structure": "a calculated one from the Materials Project", "before_relaxation": {"space_group": "Fm-3m", "cell": {"a": 5.768}, "sites": [["Ni", "8c", 0.25, 0.25, 0.25], ["Mn", "4a", 0, 0, 0], ["Ga", "4b", 0.5, 0.5, 0.5]]}}, "notes_on_the_results": {"notes": ["Relaxed Ni₂MnGa: space group Fm-3m, 4 atoms in the primitive cell, 12.42 Å³ per atom, 8.09 g/cm³", "Neighbours: Ni has 4 Ga at 2.53 Å, 4 Mn at 2.53 Å and 6 Ni at 2.92 Å. Mn has 8 Ni at 2.53 Å and 6 Ga at 2.92 Å. Ga has 8 Ni at 2.53 Å and 6 Mn at 2.92 Å.", "Formation energy: −0.486 eV per atom, from fcc Ni (space group Fm-3m, antiferromagnetic in the lowest state that our search found in r²SCAN0, unlike the real metal), antiferromagnetic δ-Mn (space group Im-3m, not its usual form) and α-Ga (space group Cmce).", "Magnetism: ferromagnetic, with a net moment of 6.00 μB per formula unit (μ₀M = 1.409 T). The moments within atomic spheres, whose radii are about 0.4 of each atom's shortest bond and so grow with it, are Ni 1.07, Mn 4.08 μB. r²SCAN searched the magnetic orders from six collinear starts, and its best with opposed spins was then relaxed in r²SCAN0 too. In r²SCAN0 that lies 241 meV per Ni or Mn atom above parallel spins, give or take 27 on these k-meshes. In r²SCAN itself, the best order with opposed spins lies 40 meV per Ni or Mn atom above parallel spins.", "r²SCAN had relaxed the crystal to 12.00 Å³ per atom.", "Band gap (r²SCAN0): none, so it is a metal."]}, "run_times": {"this_calculation": ["r²SCAN single point, 13 runs (spin-polarised): from 6 s (4 atoms, 9×9×9 k-mesh, light settings) to 54 s (8 atoms, 864 k-points) on 4 vCPUs, summing to 5.2 min.", "r²SCAN single point, 2 runs (16 atoms, spin-polarised): 20 s (256 k-points, light settings) and 56 s (432 k-points) on 16 vCPUs.", "r²SCAN relaxation (4 atoms, 9×9×9 k-mesh, spin-polarised, 4 steps): 34 s on 4 vCPUs (Intel Xeon).", "r²SCAN relaxation, 3 runs (spin-polarised): from 14 s (4 atoms, 16×16×16 k-mesh, 4 steps) to 91 s (16 atoms, 256 k-points, 5 steps) on 16 vCPUs, summing to 2.5 min.", "r²SCAN0 single point, 4 runs (spin-polarised): from 75 s (4 atoms, 8×8×8 k-mesh) to 10 min (8 atoms, 256 k-points) on 16 vCPUs, summing to 21 min.", "r²SCAN0 relaxation, 2 runs (spin-polarised): 4.5 min (4 atoms, 8×8×8 k-mesh, 5 steps) and 24 min (8 atoms, 256 k-points, 4 steps) on 16 vCPUs (Intel Xeon).", "Together these used 15 vCPU-hours."]}}